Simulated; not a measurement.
{"formula": "Cs5IBr4", "space_group": "Immm", "property": "effective masses", "method": {"name": "r²SCAN+rVV10 without spin–orbit coupling or phonons, as the bare bands' conductivity masses, averaged over each edge's carriers at 300 K", "program": "The DFT code and BoltzTraP2 26.3.1", "known_error": "In our tests against HSE06 with spin–orbit coupling, r²SCAN's mean masses were 8% off for the electrons of 12 semiconductors and 13% off for the holes of nine, which were mostly too light."}, "notes": ["A carrier's mass is the harmonic mean over directions.", "The distance to the next band is the least at one k-point, among the states within 0.1 eV of the edge.", "Spin–orbit coupling on its heavy atoms can change the masses markedly.", "Values are capped at 50 mₑ. A heavier mass is only rough, and the interpolation's noise can make it far too light.", "Coordinates of k are in the reciprocal axes of the conventional cell.", "The remaining notes are on the crystal's structure and ground state.", "The gap of a halide in r²SCAN+rVV10 is typically 25 to 35% too narrow, by our tests.", "With spin–orbit coupling a gap in r²SCAN+rVV10 is usually too narrow, so it needn't be nearer the real one than the gap without."], "caution": "Some of these results are doubtful; see the notes after them.", "values": {"electron_mass_mₑ": 0.38, "electron_masses_by_direction_mₑ": {"along b": 0.38, "along c": 0.38, "along a": 0.39}, "electron_density_of_states_mass_mₑ": 0.38, "effective_density_of_conduction_states_at_300_K_per_cm3": 5.8e+18, "conduction_bottom_at": "Γ", "distance_to_the_next_conduction_band_eV": 0.55, "hole_mass_mₑ": 1.6, "hole_masses_by_direction_mₑ": {"along b": 0.55, "along a": 29, "along c": "over 50"}, "hole_density_of_states_mass_mₑ": 5.5, "effective_density_of_valence_states_at_300_K_per_cm3": 3.2e+20, "valence_top_at": "zone-boundary point k = (0.5, 0, 0.5)", "distance_to_the_next_valence_band_eV": 0.01}, "structure": {"cell": {"a": 5.166, "b": 7.333, "c": 25.848}, "sites": [["Cs", "2a", 0, 0, 0], ["Cs", "4i", 0, 0, 0.1979], ["Cs", "4i", 0, 0, 0.3922], ["I", "2d", 0.5, 0, 0.5], ["Br", "4j", 0.5, 0, 0.1001], ["Br", "4j", 0.5, 0, 0.2956]], "relaxed_in": "r²SCAN+rVV10", "starting_structure": "a calculated one from the Alexandria database"}, "ground_state": {"method": "r²SCAN+rVV10", "program": "dft", "energy_above_hull_meV_per_atom": 47, "magnetic_order": "none"}, "notes_on_the_results": {"notes": ["Holes, whose edge lies at the zone-boundary point k = (0.5, 0, 0.5): 0.55 mₑ along b, 29.4 along a and 2700 along c, with a harmonic mean of 1.63. Their density-of-states mass, with all bands and valleys, is 5.50 mₑ. At the edge's own wavevector, the next band lies 0.27 eV lower. Among the states within 0.1 eV of the edge, that vertical distance falls to about 0.01 eV.", "With spin–orbit coupling the valence top is at Γ, so the holes' masses may differ from these."]}, "run_times": {"this_property": ["r²SCAN+rVV10 single point with band energies, 6 runs (10 atoms, 25 k-points): from 9 s (bands at 32 k-points) to 26 s (bands at 320 k-points) on 16 vCPUs, summing to 98 s.", "r²SCAN+rVV10 single point with band energies (10 atoms, 25 k-points, bands at 1 k-point): 14 s on 4 vCPUs (Intel Xeon).", "BoltzTraP2, band interpolation and Boltzmann transport (10 atoms, 7 bands, 445 irreducible k-points): 8 s on 4 vCPUs (AMD EPYC).", "Together these used 28 vCPU-minutes."]}}